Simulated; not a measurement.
{"material": "amorphous B₃₂H₂₈N₂₅C₁₅ at 1.753 g/cm³", "family": "covalent amorphous films", "design": {"base": "B", "second": "N", "second_percent": 25, "third": "H", "third_percent": 28, "fourth": "C", "fourth_percent": 15, "packing": 62}, "nominal_atomic_percent": {"B": 32.0, "C": 15.0, "H": 28.0, "N": 25.0}, "method": "One cell of this glass, which learned potentials quenched from the melt and DFT then relaxed. One cell's values scatter about the glass's. Springs hindered gas molecules from forming while it was hot, and where there is Si they also hinder any O from bonding to C or H. The density is an input. So fast a quench leaves far more dangling bonds than a real film has, and the composition may really crystallise or unmix. VASP then calculated the cells in r²SCAN+rVV10 at one k-point, without spin. A cell counts as relaxed if no force is over 0.15 eV/Å. A learned potential proposes how the ions follow a strain or a field, and directions in which it slides are pinned. That can leave one cell's modulus a fifth too high. The moduli are Voigt's averages, an upper bound. Neighbours are counted within 0.4 Å of the sum of their covalent radii but not across four-membered rings, and their means are over the atoms other than hydrogen. The mean bond length averages each kind of bond's median, and leaves out bonds to hydrogen. The formation energy is from the elements' crystals and molecules, whose runs had their own cutoff and k-meshes, with no correction. The electrons' responses are plain r²SCAN's. The spectrum is of independent electrons on a finer mesh, with the empty bands raised by HSE06's shift. The index is at 633 nm, from ε∞ in a finite field, with that spectrum's dispersion. A defect's absorption can pull a cell's index below √ε∞.", "check_against_measurements": {"summary": "Against measurements on deposited films, at their measured densities, this method's mean error, and its root-mean-square error in a change, were: Young's modulus 15% high and 31% (9 cases, and 4 with no value); index 31% high and 76% (10 cases, and 7 with no value); dielectric constant κ 4% low and 23% (13 cases, and 1 with no value). Over amorphous materials of all sorts, they were 1% high and 2% for 50 bond lengths, and 1% high and 13% for 53 coordination numbers. The index did no better than predicting no change. No formation energy or thermal conductivity was compared.", "properties": {"Young's modulus": {"bar": "missed, with an error in a change of 31%, against a bar of 22% and 143% for predicting no change", "least_change_taken_as_resolved": "37%"}, "dielectric constant κ": {"bar": "missed, with an error in a change of 23%, against a bar of 15% and 40% for predicting no change", "least_change_taken_as_resolved": "27%"}, "mean bond length": {"bar": "missed, with an error in a change of 2.7% among films, against a bar of 2% and 22% for predicting no change", "least_change_taken_as_resolved": "4%"}, "mean coordination number": {"bar": "missed, with an error in a change of 13% (15% among films), against a bar of 10% and 69% for predicting no change", "least_change_taken_as_resolved": "17%"}}, "failed": {"refractive index": "an error in a change of 76%, against a bar of 3.5% and 18% for predicting no change"}}, "atoms_in_the_cell": {"B": 40, "C": 19, "H": 35, "N": 31}, "density_g_per_cm3": 1.753, "youngs_modulus_gpa": 99.594, "mean_coordination": 3.211, "mean_bond_length_angstrom": 1.48, "formation_energy_ev_per_atom": -0.583, "pressure_gpa": 2.938, "static_dielectric_constant": 4.671, "refractive_index": 1.948, "bulk_modulus_gpa": 54.497, "shear_modulus_gpa": 41.657, "electronic_dielectric_constant": 3.561, "hse06_gap_between_levels_at_gamma_ev": 2.18, "failures": [], "structure_from_the_learned_potential": {"cubic_cell_side_angstrom": 10.23, "positions_angstrom": {"B": [[1.376, 9.238, 2.796], [7.864, 9.138, 0.592], [7.946, 2.686, 7.557], [5.09, 10.057, 4.695], [1.576, 5.152, 2.885], [1.985, 5.634, 8.628], [8.003, 4.534, 5.991], [6.233, 7.866, 4.37], [10.041, 5.015, 4.64], [5.429, 8.521, 6.662], [7.476, 7.327, 2.273], [7.696, 8.047, 7.036], [1.756, 9.425, 0.367], [5.828, 8.471, 0.116], [1.823, 0.157, 8.359], [3.093, 3.117, 2.715], [8.66, 8.385, 5.754], [10.113, 9.375, 4.76], [3.52, 1.741, 4.773], [9.918, 1.194, 7.746], [9.921, 3.019, 6.09], [6.364, 4.585, 7.883], [6.014, 6.8, 8.418], [0.142, 7.224, 3.661], [6.052, 0.796, 0.552], [9.927, 9.561, 9.389], [2.787, 4.678, 0.707], [3.994, 5.492, 8.577], [1.79, 1.768, 6.514], [4.665, 1.188, 2.622], [3.758, 0.259, 6.786], [10.023, 8.232, 1.331], [6.497, 5.405, 3.682], [6.3, 6.201, 6.042], [6.242, 9.467, 2.553], [3.818, 9.139, 9.094], [6.847, 2.937, 9.728], [1.69, 3.426, 4.684], [7.901, 0.787, 9.12], [7.654, 8.525, 8.601]], "C": [[6.852, 5.912, 2.219], [7.402, 4.848, 1.307], [4.33, 8.269, 0.079], [6.268, 3.869, 3.904], [2.995, 5.999, 6.023], [3.31, 3.373, 1.249], [6.513, 9.604, 1.046], [0.468, 5.9, 8.927], [1.242, 9.881, 4.241], [8.402, 9.59, 9.488], [4.822, 1.423, 1.143], [4.32, 9.224, 7.537], [9.187, 1.526, 2.51], [5.289, 6.085, 1.997], [2.992, 6.148, 7.527], [9.788, 4.684, 9.058], [4.117, 2.481, 0.552], [6.617, 4.008, 0.618], [10.223, 3.607, 10.037]], "H": [[8.422, 2.085, 1.978], [9.478, 2.814, 10.108], [2.017, 6.22, 5.599], [4.038, 7.238, 10.1], [4.892, 7.023, 2.37], [0.142, 3.997, 0.812], [8.782, 5.031, 9.311], [0.04, 6.564, 8.169], [2.022, 9.507, 4.917], [2.828, 0.248, 1.821], [4.717, 5.285, 2.476], [1.347, 0.73, 4.201], [5.561, 4.176, 0.789], [3.703, 6.673, 5.534], [7.213, 3.336, 4.024], [3.503, 8.572, 7.125], [2.91, 7.22, 7.759], [5.838, 3.429, 3.008], [5.64, 3.619, 4.755], [0.936, 3.143, 9.74], [8.882, 0.478, 2.554], [1.714, 6.433, 1.231], [8.401, 6.267, 4.892], [9.702, 4.247, 8.074], [8.485, 4.769, 1.28], [8.151, 10.183, 4.644], [8.768, 0.436, 6.091], [10.14, 1.598, 1.987], [8.467, 7.187, 0.434], [3.271, 4.99, 5.717], [9.297, 1.923, 3.519], [4.263, 2.653, 9.715], [0.439, 6.469, 9.859], [5.09, 6.008, 0.937], [3.828, 8.558, 0.992]], "N": [[0.393, 1.989, 6.789], [0.534, 8.071, 2.523], [0.392, 3.82, 5.144], [2.113, 9.766, 1.707], [6.202, 7.284, 7.018], [6.556, 7.793, 9.303], [6.876, 8.303, 3.164], [5.395, 0.11, 3.317], [8.834, 9.949, 5.372], [6.942, 1.504, 9.893], [2.167, 3.965, 3.459], [5.584, 8.82, 5.257], [8.509, 7.846, 1.229], [6.956, 3.381, 8.358], [3.754, 2.006, 3.392], [0.388, 0.163, 8.444], [8.764, 5.365, 5.129], [2.032, 5.549, 1.594], [0.415, 8.868, 0.206], [2.42, 2.425, 5.412], [9.691, 8.011, 4.726], [4.227, 0.685, 5.478], [8.54, 3.284, 6.398], [2.511, 0.803, 7.276], [0.502, 5.853, 3.672], [6.214, 6.454, 4.663], [5.466, 5.482, 8.655], [2.537, 9.714, 9.389], [8.534, 1.466, 8.023], [2.987, 5.129, 9.553], [6.764, 4.977, 6.571]]}}, "structure_relaxed_by_dft": {"cubic_cell_side_angstrom": 10.23, "positions_angstrom": {"B": [[1.423, 9.173, 2.836], [7.848, 9.098, 0.57], [7.931, 2.669, 7.564], [5.083, 10.057, 4.693], [1.534, 5.15, 2.873], [1.971, 5.675, 8.621], [7.95, 4.495, 5.969], [6.157, 7.867, 4.356], [10.0, 5.004, 4.639], [5.715, 8.685, 6.735], [7.448, 7.332, 2.262], [7.487, 8.227, 6.957], [1.8, 9.406, 0.39], [5.845, 8.426, 0.087], [1.869, 0.192, 8.4], [3.055, 3.106, 2.705], [8.601, 8.445, 5.747], [10.192, 9.327, 4.834], [3.531, 1.763, 4.787], [9.961, 1.259, 7.827], [9.922, 3.042, 6.133], [6.309, 4.539, 7.85], [6.022, 6.784, 8.386], [0.077, 7.218, 3.671], [6.024, 0.758, 0.538], [9.945, 9.579, 9.412], [2.745, 4.659, 0.688], [3.977, 5.494, 8.579], [1.821, 1.81, 6.557], [4.637, 1.184, 2.614], [3.819, 0.307, 6.818], [10.028, 8.238, 1.341], [6.437, 5.414, 3.649], [6.242, 6.173, 6.024], [6.2, 9.446, 2.532], [3.864, 9.167, 9.088], [6.8, 2.91, 9.711], [1.679, 3.439, 4.699], [7.899, 0.776, 9.131], [7.624, 8.567, 8.545]], "C": [[6.823, 5.916, 2.182], [7.384, 4.857, 1.273], [4.347, 8.217, 0.023], [6.212, 3.873, 3.852], [2.969, 6.105, 6.044], [3.266, 3.355, 1.233], [6.494, 9.563, 1.024], [0.45, 5.933, 8.883], [1.353, 9.742, 4.315], [8.417, 9.586, 9.488], [4.8, 1.415, 1.126], [4.454, 9.317, 7.582], [9.258, 1.452, 2.5], [5.256, 6.071, 1.974], [2.991, 6.226, 7.555], [9.753, 4.728, 9.03], [4.093, 2.469, 0.535], [6.611, 3.992, 0.597], [10.179, 3.657, 10.025]], "H": [[8.455, 2.011, 2.017], [9.408, 2.888, 10.123], [1.963, 6.258, 5.641], [4.098, 7.204, 9.927], [4.876, 7.031, 2.31], [0.128, 4.062, 0.793], [8.742, 5.078, 9.271], [0.036, 6.595, 8.108], [2.126, 9.255, 4.933], [2.919, 0.134, 1.877], [4.67, 5.29, 2.475], [1.555, 0.58, 4.324], [5.549, 4.136, 0.777], [3.623, 6.84, 5.558], [7.16, 3.342, 3.997], [3.688, 8.64, 7.117], [2.969, 7.293, 7.824], [5.799, 3.439, 2.94], [5.558, 3.619, 4.687], [0.876, 3.162, 9.716], [8.947, 0.406, 2.602], [1.677, 6.43, 1.212], [8.321, 6.221, 4.844], [9.676, 4.272, 8.049], [8.472, 4.809, 1.23], [8.31, 0.093, 4.806], [8.962, 0.4, 6.277], [10.169, 1.504, 1.899], [8.486, 7.153, 0.469], [3.306, 5.119, 5.708], [9.459, 1.878, 3.486], [4.234, 2.643, 9.684], [0.415, 6.519, 9.811], [5.068, 5.948, 0.91], [3.806, 8.41, 0.944]], "N": [[0.431, 2.06, 6.87], [0.496, 8.075, 2.548], [0.38, 3.832, 5.167], [2.162, 9.697, 1.744], [6.195, 7.221, 7.008], [6.608, 7.74, 9.3], [6.84, 8.293, 3.152], [5.354, 0.097, 3.292], [8.984, 9.978, 5.494], [6.907, 1.476, 9.887], [2.128, 3.963, 3.452], [5.54, 8.823, 5.234], [8.522, 7.838, 1.241], [6.898, 3.33, 8.331], [3.725, 2.004, 3.387], [0.43, 0.218, 8.512], [8.71, 5.333, 5.104], [1.994, 5.546, 1.58], [0.439, 8.885, 0.229], [2.427, 2.451, 5.429], [9.634, 8.012, 4.747], [4.263, 0.735, 5.495], [8.524, 3.264, 6.401], [2.55, 0.833, 7.305], [0.448, 5.846, 3.66], [6.154, 6.444, 4.641], [5.446, 5.457, 8.639], [2.578, 9.728, 9.421], [8.568, 1.493, 8.076], [2.948, 5.111, 9.533], [6.702, 4.922, 6.529]]}}, "run_times": ["melt and quenches on learned NEPs in LAMMPS, and an anneal on PET-MAD-S 1.6, 6 runs (122 to 125 atoms): 6,809 to 6,919 s each on 4 vCPUs (AMD EPYC).", "r²SCAN+rVV10 relaxation in VASP, 6 runs (122 to 125 atoms): 471 to 1,646 s each on 16 vCPUs (AMD EPYC, Intel Xeon).", "r²SCAN response to a field in VASP, with no result: 92 s on 16 vCPUs (AMD EPYC).", "r²SCAN+rVV10 elastic constants in VASP, 6 runs (122 to 125 atoms): 484 to 2,453 s each on 16 vCPUs (AMD EPYC, Intel Xeon).", "HSE06 levels in VASP, 4 runs (122 to 125 atoms): 61 to 371 s each on 16 vCPUs (AMD EPYC, Intel Xeon).", "r²SCAN optical spectrum in VASP, 4 runs (122 to 125 atoms): 280 to 539 s each on 16 vCPUs (AMD EPYC, Intel Xeon).", "r²SCAN response to a field in VASP, 3 runs (122 to 125 atoms): 778 to 1,052 s each on 16 vCPUs (AMD EPYC, Intel Xeon).", "r²SCAN response to a field in VASP (again, by damped steps, as the Born charges had missed their sum rule) (122 atoms): 701 s on 16 vCPUs (AMD EPYC).", "r²SCAN+rVV10 force constants in VASP, 3 runs (122 to 125 atoms): 661 to 992 s each on 16 vCPUs (AMD EPYC)."]}